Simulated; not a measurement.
{"formula": "LaCo5", "space_group": "Imma", "property": "surface energy and work function", "of": {"face": "(0 1 1)", "termination": "half a plane of Co, with La at 0.12 Å beneath it as cut"}, "method": {"name": "r²SCAN on a slab", "program": "dft", "known_error": "In our r²SCAN tests on four faces of Fe and Ni, work functions were 0.25 to 1.0 eV too low, and Fe's mean surface energy matched measurement; other magnets' are untested."}, "notes": ["The slab was started in the crystal's magnetic order, and no other was tried at the face.", "The surface stress is rough: in our test on one face of a metal, it went from 0.8 to 1.9 N/m with the mesh and the thickness.", "The moments are sizes, for each element's outermost atoms, however deep those lie. Each is within a sphere whose radius is about 0.4 of its atom's shortest bond, so a change in that bond at the face changes the value by that alone.", "The cut leaves half of one plane on each side, and a face that ends in a whole plane can have very different values.", "The cut breaks 45.1 La–Co (2.84 to 3.31 Å), 22.6 Co–Co (2.38 to 2.61 Å) and 5.0 La–La (3.90 Å) bonds per nm², for the two new faces together.", "The slab is bare and stoichiometric. A learned potential (PET-OMat) chose its cut and starting positions, from which r²SCAN relaxed it. A reconstruction may have been missed, and no other thickness was tried.", "The remaining notes are on the crystal's structure and ground state.", "r²SCAN puts the magnetic metals Cr, Fe and Co too low in energy beside many of their compounds, so one that has been made can seem unstable, most of all where that element is among its competing phases.", "r²SCAN can give a metal moments that are too large, or that the real one lacks, and can choose the wrong order."], "structure": {"cell": {"a": 7.782, "b": 8.913, "c": 5.07}, "sites": [["La", "4e", 0, 0.25, 0.7221], ["Co", "4c", 0.25, 0.25, 0.25], ["Co", "8f", 0.2561, 0, 0], ["Co", "8h", 0, 0.0885, 0.2051]], "relaxed_in": "r²SCAN", "starting_structure": "a calculated one from the Materials Project", "slab": {"atoms": 72, "thickness_A": 13.2, "surface_cell": {"a": 7.78, "b": 10.25, "gamma": 90.0}}}, "values": {"surface_energy_J_per_m2": 1.6, "work_function_eV": 2.62, "tensile_surface_stress_averaged_over_directions_N_per_m": 2.0, "outer_atoms_move_out_from_slab_middle_A": {"Co": -0.32}, "moment_within_spheres_of_topmost_atoms_μB": {"Co": 2.06}, "their_moment_within_spheres_in_the_crystal_μB": {"Co": 1.84}}, "ground_state": {"method": "r²SCAN", "program": "dft", "energy_above_hull_meV_per_atom": 65, "magnetic_order": "ferromagnetic"}, "notes_on_the_results": {"notes": ["Another cut of this face gives 1.56 J/m², as the mean of its two sides.", "Another cut of this face gives 1.58 J/m², as the mean of its two sides.", "The remaining notes are on the crystal's structure and ground state.", "The crystal's relaxation began in space group Imm2 with 12 atoms in the primitive cell, and ended within 0.03 Å of the higher symmetry of space group Imma."]}, "run_times": {"this_property": ["The learned potential PET-OMat, first guess at the structure, which DFT may not use (12 atoms): 8 s on 4 vCPUs (Intel Xeon).", "The learned potential PET-OMat, screening and relaxations of candidate slabs, 3 runs (at most 96 atoms): from 58 s (1 face) to 3.9 min (12 faces) on 16 vCPUs (AMD EPYC), summing to 6.0 min.", "r²SCAN relaxation in a fixed cell, 6 runs (spin-polarised, cell with vacuum): from 4.1 min (36 atoms, 36 k-points, 7 steps) to 24 min (48 atoms, 24 k-points, 20 steps) on 16 vCPUs (AMD EPYC), summing to 59 min.", "r²SCAN single point, 12 runs (spin-polarised): from 1.8 min (12 atoms, 1,215 k-points) to 14 min (72 atoms, 45 k-points, cell with vacuum) on 16 vCPUs (AMD EPYC), summing to 59 min.", "Together these used 33 vCPU-hours.", "These runs were for 6 cuts of its faces together."]}}